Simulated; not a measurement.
{"formula": "C16H12N8Zn", "space_group": "C2/c", "property": "effective masses", "method": {"name": "r²SCAN+rVV10 without spin–orbit coupling or phonons, as the bare bands' conductivity masses, averaged over each edge's carriers at 300 K", "program": "The DFT code and BoltzTraP2 26.3.1"}, "notes": ["A carrier's mass is the harmonic mean over directions.", "The distance to the next band is the least at one k-point, among the states within 0.1 eV of the edge.", "A density-of-states mass gives the effective density of states at 300 K, and can lie under the conductivity mass where a band isn't parabolic.", "Coordinates of k are in the reciprocal axes of the conventional cell.", "The remaining notes are on the crystal's structure and ground state.", "The gap in r²SCAN+rVV10 is typically 20 to 30% too narrow, by our tests."], "caution": "Some of these results are doubtful; see the notes after them.", "values": {"electron_mass_mₑ": 23, "electron_masses_by_direction_mₑ": {"at 7° from the normal to the ab plane": 17, "along b": 20, "at 7° from a": 45}, "electron_density_of_states_mass_mₑ": 15, "effective_density_of_conduction_states_at_300_K_per_cm3": 1.5e+21, "conduction_bottom_at": "near k = (0, 0.39, 0)", "distance_to_the_next_conduction_band_eV": 0.0, "hole_mass_mₑ": 16, "hole_masses_by_direction_mₑ": {"at 16° from the normal to the bc plane": 7.2, "at 16° from c": 36, "along b": 49}, "hole_density_of_states_mass_mₑ": 14, "effective_density_of_valence_states_at_300_K_per_cm3": 1.3e+21, "valence_top_at": "zone-boundary point k = (0.5, 0.5, −0.5)", "distance_to_the_next_valence_band_eV": 0.0}, "structure": {"cell": {"a": 15.065, "b": 9.754, "c": 12.671, "beta": 118.46}, "sites": [["Zn", "4c", 0.25, 0.25, 0], ["C", "8f", 0.0392, 0.1646, 0.9513], ["C", "8f", 0.0575, 0.1693, 0.2725], ["C", "8f", 0.109, 0.2996, 0.334], ["C", "8f", 0.1013, 0.3533, 0.4314], ["C", "8f", 0.1095, 0.1479, 0.721], ["C", "8f", 0.1463, 0.4778, 0.4798], ["C", "8f", 0.1649, 0.3742, 0.2925], ["C", "8f", 0.2076, 0.4982, 0.3457], ["N", "8f", 0.0459, 0.1054, 0.6148], ["N", "8f", 0.1173, 0.2124, 1.0188], ["N", "8f", 0.1726, 0.1749, 0.8176], ["N", "8f", 0.1975, 0.4494, 0.937], ["H", "8f", 0.0727, 0.151, 0.1977], ["H", "8f", 0.0593, 0.3, 0.4684], ["H", "8f", 0.09, 0.0829, 0.3345], ["H", "8f", 0.1403, 0.4764, 0.0541], ["H", "8f", 0.1744, 0.336, 0.2182], ["H", "8f", 0.2506, 0.4405, 0.8147]], "relaxed_in": "r²SCAN+rVV10", "starting_structure": "a measured one from the Crystallography Open Database"}, "ground_state": {"method": "r²SCAN+rVV10", "program": "dft", "energy_above_hull_meV_per_atom": 239, "magnetic_order": "none"}, "notes_on_the_results": {"notes": ["The valence band comes within 0.02 eV of its top at a point near k = (0, 0.39, 0) too.", "The remaining notes are on the crystal's structure and ground state.", "Its volume ends 5% smaller and its cell's a ends 9% shorter than in the measured structure from which it began. The calculation leaves out thermal and zero-point expansion."], "on_the_method": {"known_error": "We have no test on bands as narrow as its electrons' and holes', whose masses depend strongly on the functional, and whose real carriers often hop as small polarons."}}, "run_times": {"this_property": ["r²SCAN+rVV10 single point with band energies, 6 runs (74 atoms, 15 k-points): from 8 s (bands at 1 k-point) to 99 s (bands at 174 k-points) on 16 vCPUs (AMD EPYC), summing to 5.8 min.", "BoltzTraP2, band interpolation and Boltzmann transport (74 atoms, 9 bands, 271 irreducible k-points): 3 s on 4 vCPUs (AMD EPYC).", "Together these used 93 vCPU-minutes."]}}